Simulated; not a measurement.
{"formula": "Sr4Nb2O9", "space_group": "P6_3/m", "property": "Bader charges", "method": {"name": "r²SCAN, with Bader's analysis of the density", "program": "our DFT code", "known_error": "In our tests on over 100 crystals, our DFT code's and VASP's mean charges of an element differed by 0.01 e in the median, and by about 0.3 e at most, in perchlorates, where our DFT code's match a calculation with all the electrons."}, "notes": ["Sites are numbered by element in the order of the structure's list, and are given only where an element's atoms differ by 0.05 e or more.", "A Bader charge is not an oxidation state: in a salt it's usually smaller, and in an alloy it also counts how the atoms share the space.", "Our own script averages the atoms' charges, and gives any maximum of the density on a bond between two like atoms of a non-metal or metalloid to those atoms.", "The remaining notes are on the crystal's structure and ground state.", "In a wide-gap oxide of Ti, V, Nb, Ta, Mo or W, the gap in r²SCAN is typically 0 to 15% below the measured edge of absorption, by our tests."], "values": {"mean_charges_e": {"Sr": 1.63, "Nb": 2.78, "O": -1.34}, "charges_of_unlike_sites_e": {"O1": -1.4, "O2": -1.31}, "mean_basin_volumes_Å3": {"Sr": 17.5, "Nb": 9.3, "O": 16.3}}, "structure": {"cell": {"a": 5.883, "c": 15.692}, "sites": [["Sr", "2a", 0, 0, 0.25], ["Sr", "2b", 0, 0, 0], ["Sr", "4f", "1/3", "2/3", 0.1389], ["Nb", "4f", "1/3", "2/3", 0.6542], ["O", "6h", 0.448, 0.0374, 0.25], ["O", "12i", 0.0826, 0.3501, 0.6032]], "relaxed_in": "r²SCAN", "starting_structure": "a calculated one from the Materials Project"}, "ground_state": {"method": "r²SCAN", "program": "our DFT code", "energy_above_hull_meV_per_atom": 0, "magnetic_order": "none"}, "notes_on_the_results": {"notes": ["The remaining notes are on the crystal's structure and ground state.", "The crystal's relaxation began in space group P-1 with 30 atoms in the primitive cell, and ended within 0.03 Å of the higher symmetry of space group P6_3/m."]}, "run_times": {"this_property": ["Our DFT code, r²SCAN single point with Bader charges (30 atoms, 112 k-points): 34 s on 16 vCPUs (AMD EPYC)."]}}